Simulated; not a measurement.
{"formula": "La2AgSn2", "space_group": "C2/m", "property": "magnetic ground state among collinear orders", "method": {"name": "r²SCAN", "program": "dft", "known_error": "On metals with no moment on V to Ni or in an f shell in our tests, it told rightly whether a magnet has a net moment or is an antiferromagnet in 4 of 7, gave moments to 7 of 18 that have no magnetic order, and made weak magnets' moments several times too large. Its competing phases and elements may have used any of our builds. Put on one zero, their energies agreed within 0.13 meV per atom in nine of ten, but about one magnetic run in fifty ended in another state."}, "notes": ["The moments are spins alone, and a site's is that within a sphere whose radius is about 0.4 of its atom's shortest bond.", "A label such as La1 counts that element's sites, in the structure's order.", "The values with spin–orbit coupling rest on a further run, with no atom moved and the spins started along c. All the others leave it out.", "r²SCAN can give a metal moments that are too large, or that the real one lacks, and can choose the wrong order."], "caution": "Some of these results are doubtful; see the notes after them.", "structure": {"cell": {"a": 11.737, "b": 4.807, "c": 11.521, "beta": 117.92}, "sites": [["La", "4i", 0.0138, 0, 0.3322], ["La", "4i", 0.1859, 0, 0.1014], ["Ag", "4i", 0.2774, 0, 0.6497], ["Sn", "4i", 0.3583, 0, 0.4319], ["Sn", "4i", 0.4808, 0, 0.1189]], "relaxed_in": "r²SCAN", "starting_structure": "a calculated one from the Alexandria database"}, "values": {"magnetic_order": "antiferromagnetic", "kind_of_order_is_decided_in_this_method": false, "net_moment_μB_per_formula_unit": 0.0, "site_moments_μB": {"La1": [0.05, -0.05], "La2": [0.23, -0.23]}, "with_spin_orbit": {"sizes_of_spin_moments_μB": {"La": {"from": 0.05, "to": 0.23}}}, "without_it_on_the_same_k_points": {"sizes_of_spin_moments_μB": {"La": {"from": 0.05, "to": 0.23}}}, "list_of_orders": [{"order": "the ground state's order (spins opposed in none of the La2–La2 pairs at 3.87 Å and all at 8.68 Å)", "energy_meV_per_magnetic_atom": -1.6}, {"order": "parallel spins", "energy_meV_per_magnetic_atom": 0}, {"order": "spins opposed in all of the La2–La2 pairs at 8.68 Å (0.2 μB on only half of the La)", "energy_meV_per_magnetic_atom": 13.7}, {"order": "spins opposed in all of the La2–La2 pairs at 3.87 Å and all at 8.68 Å", "energy_meV_per_magnetic_atom": 30}]}, "ground_state": {"method": "r²SCAN", "program": "dft", "energy_above_hull_meV_per_atom": 34}, "notes_on_the_results": {"notes": ["By their coarse meshes of k-points, the list's energies can be several meV off.", "The magnetic order is undecided, since the lowest states are too close to rank with confidence. One of them has a net moment of 0.8 μB per formula unit, and the values are for another. Spins are parallel out to 7.94 Å, and opposed in all of the La2–La2 pairs at 8.68 Å and in none at 8.71 Å. The spins form (001) layers 2.1 to 8.1 Å apart, two up and two down.", "This is the lowest state found from 14 collinear starts. The list's distances and energies, per magnetic atom, are from rougher runs with fewer k-points, on the structure relaxed from parallel spins. With the full k-points, and relaxed only where that promised a gain, this state lies 0.9 meV per magnetic atom below parallel spins. Relaxing this order promised next to no gain, so its structure is the one to which the parallel start relaxed. The list leaves out further states, from +32 up. The atoms that count as magnetic here are half of the La."]}}